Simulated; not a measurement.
{"formula": "CuI", "space_group": "F-43m", "property": "relaxed structure and ground state", "method": {"name": "r²SCAN", "program": "ABINIT 10.8.3", "in_general": "The crystal is relaxed with density functional theory in ABINIT, a plane-wave PAW code, using r²SCAN, a meta-GGA functional, with spin. DFT starts from a learned potential's guess (PET-MAD or PET-OMat) where that lies near the starting structure, and from the starting structure too where the guess goes far. A few collinear magnetic orders are tried wherever a moment survives, and the relaxation keeps the starting symmetry unless such an order lowers it. All this is at 0 K, for perfectly ordered crystals, without zero-point energy, spin–orbit coupling, a Hubbard U or long-range dispersion forces. ABINIT's PAW files are the JTH set, which was made with PBE.", "caveats": ["r²SCAN binds monovalent Cu in halides too weakly against divalent Cu and the metal, by 0.3 to 0.5 eV for each Cu atom in our tests against measurement. So it makes the real CuCl, CuBr and CuI unstable, and halides with less Cu too stable.", "Spin–orbit coupling, which is left out, may narrow this gap. In our tests on 207 iodides, pooled over methods from PBE and r²SCAN to hybrids and G₀W₀, it took 0.2 eV off the gap in the median, and up to 0.5."]}, "notes": ["r²SCAN binds monovalent Cu in halides too weakly against divalent Cu and the metal, by 0.3 to 0.5 eV for each Cu atom in our tests against measurement. So it makes the real CuCl, CuBr and CuI unstable, and halides with less Cu too stable."], "structure": {"cell": {"a": 6.051}, "sites": [["Cu", "4a", 0, 0, 0], ["I", "4c", 0.25, 0.25, 0.25]], "relaxed_in": "r²SCAN", "starting_structure": "a measured one from the Crystallography Open Database", "before_relaxation": {"space_group": "F-43m", "cell": {"a": 6.054}, "sites": [["Cu", "4a", 0, 0, 0], ["I", "4c", 0.25, 0.25, 0.25]]}}, "values": {"volume_Å3_per_atom": 27.69, "density_g_per_cm3": 5.71, "formation_energy_eV_per_atom": -0.176, "band_gap_eV": 1.6, "least_direct_gap_eV": 1.6, "magnetic_order": "none"}, "measured": ["Measured at an unlisted temperature: a = 6.054 Å (Hull and Keen, Physical Review B, 1994; COD 9013920). The relaxed volume is 0.1% smaller."], "notes_on_the_results": {"notes": ["Relaxed CuI: space group F-43m, 2 atoms in the primitive cell, 27.69 Å³ per atom, 5.71 g/cm³", "Neighbours: Cu has 4 I at 2.62 Å [CuI₄ tetrahedron]. I has 4 Cu at 2.62 Å.", "Formation energy: −0.176 eV per atom, from fcc Cu (space group Fm-3m) and solid I₂ (space group Cmce).", "Magnetism: no moments survive from a start with parallel spins.", "Band gap (r²SCAN): 1.60 eV, direct, at Γ. Spin–orbit coupling, which is left out, may narrow this gap. In our tests on 207 iodides, pooled over methods from PBE and r²SCAN to hybrids and G₀W₀, it took 0.2 eV off the gap in the median, and up to 0.5."]}, "run_times": {"this_calculation": ["ABINIT, r²SCAN single point, 2 runs (2 atoms): 40 s (7×7×7 k-mesh) and 55 s (5×5×5 k-mesh, spin-polarised, light settings) on 16 vCPUs (AMD EPYC).", "The learned potential PET-OMat, finite-difference Hessian to precondition DFT's relaxation (2 atoms): 10 s on 4 vCPUs (AMD EPYC).", "ABINIT, r²SCAN relaxation (2 atoms, 5×5×5 k-mesh, 2 steps): 55 s on 16 vCPUs (AMD EPYC).", "ABINIT, r²SCAN single point with band energies (2 atoms, 6×6×6 k-mesh, bands at 47 k-points): 52 s on 16 vCPUs (AMD EPYC).", "Together these used 55 vCPU-minutes."]}}